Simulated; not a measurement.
{"material": "amorphous SiO₂/largely crystalline HfO₂ with an oxide layer of 50% P and 50% Tc", "family": "dipole layers between amorphous silica and largely crystalline hafnia", "design": {"dopant": "P", "codopant": "Tc", "share": 50}, "added_cations_1e14_per_cm2": {"P": 3.63, "Tc": 3.63}, "method": "Learned potentials made this structure. NEP89 quenched the two films, and PET-MAD relaxed them, and then, with every mass set to 25 u, melted the middle of the stack at 5000 K, held it at 3200 K for 4.5 ps, cooled it to 1400 K in 9 ps and then to 100 K, and relaxed it. r²SCAN at 500 eV (PAW, Γ point, dipole correction) then relaxed it for up to 12 steps, towards 0.12 eV/Å. Atoms tagged 0 stayed where the potentials put them, and those tagged 2 moved as one body. The undoped stacks' and crystalline oxides' values were calculated beforehand in the DFT code, with the same PAW files. A threshold shift is the vacuum step of a blank, which is the same stack with a layer of HfO₂, less this stack's. In trials with P alone, no chain of bonds joined the silica to the hafnia in 3 of 16 cells. The shift of such a cell is that of two separate faces with the oxide between them, and not of a bonded gate stack. In trials with Tc alone, no chain of bonds joined the silica to the hafnia in 8 of 11 cells. The shift of such a cell is that of two separate faces with the oxide between them, and not of a bonded gate stack.", "check_against_measurements": "This method missed its check: for six elements, differences between mean shifts were 0.32 V off, where 0.25 was allowed and predicting no change gives 0.44. That supports a large change's direction, and not its size. The other quantities are unchecked. No measured shift was compared for P. No measured shift was compared for Tc.", "limits": "There is no silicon channel, gate metal or fixed charge, and the layer was put at the interface by hand. The potentials have no explicit long-range electrostatics. PET-MAD's energies favour large dipoles more than r²SCAN's do, so it probably exaggerates differences between layers. The slab's free faces can set its gap. The melt's height is fixed by an assumed volume for each oxide, which the added thickness mostly repeats.", "note": "This is one small glass. Its step scatters from glass to glass by 0.6 to 1.2 V, depending on the layer, so only the mean of many is a prediction. A state's shares are as the DFT code divides it among the atoms, and another division would give other shares.", "zero_of_the_shifts": "The blank only adds HfO₂ to HfO₂, which should shift nothing, yet its vacuum step lies 0.26 ± 0.05 V from that of the stack with no layer, for an unknown cause. So the zero of these shifts is unsure by about that much, and those from the blank were mostly more negative than the measured ones.", "r2SCAN": {"vacuum_step_hafnia_less_silica_eV": 0.103, "slab_gap_eV": 0.452, "highest_filled_state_shares": {"Si": 0.0, "O": 0.96, "Hf": 0.04, "Tc": 0.0, "P": 0.0}, "lowest_empty_state_shares": {"Si": 0.01, "O": 0.5, "Hf": 0.0, "Tc": 0.48, "P": 0.0}, "threshold_shift_V": -2.505, "largest_force_left_eV_per_angstrom": 0.498, "dopants": {"P": {"effective_coordination_number": 3.91, "oxygen_bond_angstrom": 1.539, "share_of_its_oxygens_on_Si": 0.27, "share_of_its_oxygens_on_Hf": 0.6}, "Tc": {"effective_coordination_number": 3.85, "oxygen_bond_angstrom": 1.716, "share_of_its_oxygens_on_Si": 0.25, "share_of_its_oxygens_on_Hf": 0.19}}, "Si_O_Si_bridges": 43, "oxygens_on_one_Si": 11, "O_O_bonds": 0}, "structure_from_the_learned_potentials": {"cell_angstrom": [10.5, 10.5, 31.0], "elements": "Si O O O O O Si Si Si O O Si O O O O Si O Si O O Si Si O O O Si O O Si O O Si Si O Si O Si O O Si Si Si O O O O O Si O O O O O O O O O Si O O O Si O Si O Si O O O Si O Hf Hf Hf O O O O O O O O O O O O Hf Hf Hf O O Hf Hf Hf O Hf Hf O Hf Hf O O O O O Hf O O O Hf Hf O Hf O O O Hf O Hf O O O O O O O O Hf O O O O O O Hf Hf Hf O Hf O O O O O O Tc O O O O O Tc O O O O O O O P O O P O O Tc O P O O Tc O P O O", "tags": "11100010111010010101100000010100011110001100100101010010101101101001010122221122211221111112112221212121112211112111221221111222221221212221112211111111111111111111111111111111", "positions_angstrom": [[10.084, 5.108, 10.887], [8.959, 5.235, 9.754], [4.616, 9.951, 12.448], [1.648, 9.165, 5.504], [3.771, 7.743, 5.126], [7.476, 1.032, 5.767], [2.105, 2.536, 13.661], [8.667, 5.42, 8.18], [4.319, 7.773, 16.311], [1.836, 1.494, 12.44], [4.898, 3.307, 11.181], [5.131, 8.196, 5.913], [0.472, 6.014, 17.54], [7.151, 5.95, 8.061], [3.136, 3.356, 7.07], [9.032, 2.21, 12.534], [9.757, 3.975, 6.158], [9.421, 5.036, 12.419], [4.71, 3.02, 7.042], [3.289, 1.363, 10.246], [2.042, 4.522, 9.076], [0.182, 9.459, 6.12], [2.316, 7.725, 5.823], [6.136, 0.165, 7.79], [9.752, 8.157, 5.783], [8.655, 4.036, 7.347], [6.038, 0.501, 6.23], [2.26, 9.657, 11.539], [9.465, 2.635, 5.353], [2.263, 5.741, 10.148], [4.958, 1.707, 6.104], [1.26, 6.576, 5.404], [10.224, 6.617, 5.968], [3.18, 9.206, 12.794], [3.391, 3.441, 13.353], [4.715, 2.169, 10.047], [5.043, 5.433, 12.934], [5.891, 5.716, 7.072], [1.317, 1.88, 8.371], [0.708, 3.971, 6.875], [5.898, 9.255, 11.758], [4.122, 4.308, 12.211], [0.189, 0.71, 8.53], [9.818, 6.382, 7.54], [5.049, 7.366, 14.893], [0.458, 9.828, 7.696], [9.933, 0.17, 5.404], [5.997, 1.136, 10.15], [9.016, 1.282, 6.121], [0.188, 3.572, 11.089], [6.062, 6.858, 5.898], [0.582, 0.493, 10.14], [9.345, 1.273, 7.741], [4.539, 5.926, 7.963], [3.186, 7.045, 9.735], [2.402, 7.455, 7.433], [0.397, 8.051, 14.678], [9.585, 5.311, 5.23], [1.969, 0.677, 11.023], [2.974, 5.074, 11.412], [4.741, 8.423, 7.484], [3.487, 7.608, 12.79], [10.052, 3.524, 12.635], [5.104, 2.772, 8.586], [4.915, 7.002, 13.313], [5.697, 9.625, 5.407], [1.774, 3.389, 7.94], [0.762, 6.187, 10.612], [5.662, 4.224, 6.472], [6.347, 2.4, 13.818], [3.788, 7.325, 8.24], [6.057, 7.786, 12.407], [4.419, 4.414, 25.434], [7.919, 9.667, 25.452], [6.169, 1.75, 24.337], [7.919, 0.635, 24.06], [6.14, 4.618, 15.435], [0.798, 8.924, 17.244], [6.171, 8.373, 25.821], [4.42, 3.162, 23.849], [7.923, 8.416, 23.866], [4.336, 9.782, 21.326], [8.734, 9.066, 16.186], [6.167, 5.562, 25.866], [6.166, 0.316, 25.873], [2.472, 1.956, 15.141], [9.895, 4.595, 21.007], [2.169, 6.736, 18.117], [4.189, 1.316, 21.236], [4.468, 9.668, 18.935], [2.901, 0.527, 19.629], [4.419, 0.634, 24.052], [5.906, 6.23, 18.84], [0.841, 3.225, 21.737], [4.419, 9.669, 25.449], [0.919, 0.636, 24.052], [0.919, 4.416, 25.439], [7.945, 5.993, 21.714], [4.421, 8.414, 23.865], [7.761, 2.571, 21.552], [7.918, 4.414, 25.437], [2.503, 1.881, 22.174], [2.669, 0.319, 25.87], [10.477, 1.108, 18.31], [6.071, 1.652, 22.138], [7.274, 9.934, 18.358], [2.671, 7.004, 24.346], [9.666, 3.122, 25.812], [9.683, 2.06, 22.156], [7.548, 2.418, 19.634], [4.555, 7.874, 21.658], [0.844, 7.893, 21.611], [9.672, 8.375, 25.822], [9.9, 5.579, 19.166], [9.637, 7.061, 22.223], [1.599, 2.74, 17.317], [7.92, 5.89, 24.054], [9.668, 1.753, 24.341], [2.713, 8.518, 19.013], [9.671, 7.006, 24.347], [2.671, 5.563, 25.867], [2.809, 4.969, 18.974], [5.921, 4.404, 18.341], [9.331, 8.102, 18.721], [2.693, 7.33, 22.177], [2.67, 3.123, 25.804], [0.914, 3.162, 23.855], [9.67, 0.318, 25.874], [2.669, 1.752, 24.335], [7.919, 3.163, 23.852], [4.239, 3.26, 20.221], [9.669, 5.563, 25.867], [0.921, 5.887, 24.053], [7.923, 6.118, 19.69], [0.92, 8.413, 23.865], [1.317, 10.111, 18.978], [0.919, 9.669, 25.448], [6.17, 7.005, 24.345], [6.168, 3.121, 25.806], [6.017, 2.481, 18.402], [6.325, 7.086, 22.215], [0.887, 6.74, 19.941], [4.42, 5.888, 24.048], [2.669, 8.375, 25.819], [0.571, 9.565, 20.706], [4.088, 2.272, 17.099], [1.241, 9.197, 15.535], [2.452, 4.575, 21.432], [7.019, 7.226, 17.388], [5.85, 9.251, 10.081], [4.373, 6.608, 17.486], [7.019, 4.348, 21.685], [7.017, 3.217, 15.152], [0.423, 0.126, 15.204], [9.953, 3.653, 18.278], [9.898, 10.033, 12.729], [8.294, 0.513, 14.614], [2.685, 7.734, 16.19], [8.623, 3.634, 14.757], [0.695, 3.347, 13.761], [2.737, 1.793, 16.675], [7.185, 10.18, 12.185], [4.52, 5.789, 20.52], [3.489, 4.611, 20.313], [8.054, 10.289, 9.445], [2.657, 9.61, 14.266], [8.58, 0.51, 12.981], [4.833, 9.139, 17.006], [0.464, 2.543, 18.448], [5.415, 8.074, 19.756], [2.433, 0.342, 17.015], [8.082, 8.615, 17.663], [6.97, 2.203, 16.631], [6.611, 10.455, 9.301], [1.145, 2.665, 19.808], [5.307, 0.916, 19.441]]}, "structure_after_r2SCAN": {"cell_angstrom": [10.5, 10.5, 31.0], "elements": "Si O O O O O Si Si Si O O Si O O O O Si O Si O O Si Si O O O Si O O Si O O Si Si O Si O Si O O Si Si Si O O O O O Si O O O O O O O O O Si O O O Si O Si O Si O O O Si O Hf Hf Hf O O O O O O O O O O O O Hf Hf Hf O O Hf Hf Hf O Hf Hf O Hf Hf O O O O O Hf O O O Hf Hf O Hf O O O Hf O Hf O O O O O O O O Hf O O O O O O Hf Hf Hf O Hf O O O O O O Tc O O O O O Tc O O O O O O O P O O P O O Tc O P O O Tc O P O O", "tags": "11100010111010010101100000010100011110001100100101010010101101101001010122221122211221111112112221212121112211112111221221111222221221212221112211111111111111111111111111111111", "positions_angstrom": [[10.086, 5.06, 10.926], [8.998, 5.218, 9.742], [4.746, 9.738, 12.271], [1.648, 9.165, 5.504], [3.771, 7.743, 5.126], [7.476, 1.032, 5.767], [2.146, 2.369, 13.497], [8.667, 5.42, 8.18], [4.426, 7.439, 15.969], [1.99, 1.388, 12.226], [4.837, 3.07, 11.164], [5.131, 8.196, 5.913], [0.543, 5.595, 17.093], [7.151, 5.95, 8.061], [3.136, 3.356, 7.07], [9.144, 1.896, 12.162], [9.757, 3.975, 6.158], [9.404, 5.029, 12.427], [4.71, 3.02, 7.042], [3.365, 1.129, 10.026], [2.006, 4.533, 9.05], [0.182, 9.459, 6.12], [2.316, 7.725, 5.823], [6.136, 0.165, 7.79], [9.752, 8.157, 5.783], [8.655, 4.036, 7.347], [6.038, 0.501, 6.23], [2.366, 9.489, 11.351], [9.465, 2.635, 5.353], [2.259, 5.719, 10.147], [4.958, 1.707, 6.104], [1.26, 6.576, 5.404], [10.224, 6.617, 5.968], [3.307, 8.987, 12.569], [3.36, 3.408, 13.325], [4.74, 2.013, 9.971], [5.183, 5.207, 12.72], [5.891, 5.716, 7.072], [1.317, 1.88, 8.371], [0.708, 3.971, 6.875], [6.021, 9.053, 11.582], [4.119, 4.149, 12.127], [0.189, 0.71, 8.53], [9.818, 6.382, 7.54], [5.234, 7.133, 14.584], [0.458, 9.828, 7.696], [9.933, 0.17, 5.404], [6.073, 1.052, 10.113], [9.016, 1.282, 6.121], [0.132, 3.527, 11.15], [6.062, 6.858, 5.898], [0.61, 0.4, 10.094], [9.345, 1.273, 7.741], [4.539, 5.926, 7.963], [3.174, 7.029, 9.724], [2.402, 7.455, 7.433], [0.627, 7.691, 14.238], [9.585, 5.311, 5.23], [2.059, 0.513, 10.873], [3.028, 4.968, 11.317], [4.741, 8.423, 7.484], [3.631, 7.396, 12.515], [9.927, 3.452, 12.736], [5.104, 2.772, 8.586], [5.058, 6.783, 13.027], [5.697, 9.625, 5.407], [1.774, 3.389, 7.94], [0.78, 6.142, 10.667], [5.662, 4.224, 6.472], [6.236, 2.39, 13.584], [3.788, 7.325, 8.24], [6.193, 7.547, 12.104], [4.568, 3.929, 24.974], [8.068, 9.182, 24.992], [6.318, 1.265, 23.877], [8.068, 0.15, 23.599], [6.584, 4.612, 15.132], [0.918, 8.446, 16.892], [6.319, 7.887, 25.361], [4.569, 2.676, 23.389], [8.072, 7.931, 23.406], [4.425, 9.36, 20.917], [8.891, 8.659, 15.522], [6.316, 5.076, 25.406], [6.314, -0.169, 25.413], [2.621, 1.539, 14.805], [10.097, 4.1, 20.535], [2.227, 6.342, 17.685], [4.366, 0.877, 20.853], [4.552, 9.288, 18.57], [3.004, 0.119, 19.234], [4.568, 0.149, 23.592], [6.108, 5.928, 18.384], [1.014, 2.737, 21.304], [4.567, 9.183, 24.988], [1.067, 0.15, 23.592], [1.068, 3.931, 24.979], [8.078, 5.626, 21.272], [4.57, 7.929, 23.405], [7.943, 2.149, 21.132], [8.066, 3.929, 24.977], [2.65, 1.428, 21.725], [2.818, -0.167, 25.41], [10.595, 0.615, 17.798], [6.254, 1.219, 21.69], [7.253, 9.926, 17.378], [2.819, 6.519, 23.886], [9.814, 2.637, 25.352], [9.851, 1.59, 21.702], [7.66, 2.021, 19.202], [4.673, 7.447, 21.228], [0.989, 7.447, 21.19], [9.821, 7.89, 25.362], [10.032, 5.037, 18.736], [9.807, 6.574, 21.772], [1.774, 2.289, 16.957], [8.068, 5.405, 23.594], [9.817, 1.268, 23.881], [2.814, 8.098, 18.649], [9.819, 6.52, 23.887], [2.82, 5.078, 25.407], [2.901, 4.548, 18.48], [6.137, 4.087, 17.885], [9.318, 8.327, 18.268], [2.829, 6.851, 21.706], [2.819, 2.638, 25.344], [1.063, 2.677, 23.395], [9.819, -0.168, 25.413], [2.818, 1.266, 23.875], [8.067, 2.677, 23.392], [4.433, 2.844, 19.654], [9.818, 5.078, 25.407], [1.069, 5.402, 23.593], [8.166, 5.8, 19.223], [1.068, 7.928, 23.405], [1.414, 9.678, 18.65], [1.068, 9.184, 24.988], [6.318, 6.52, 23.885], [6.317, 2.635, 25.346], [6.066, 2.156, 18.092], [6.441, 6.631, 21.745], [0.933, 6.35, 19.457], [4.569, 5.402, 23.588], [2.818, 7.89, 25.359], [0.721, 9.172, 20.392], [4.261, 1.806, 16.716], [1.354, 8.828, 15.206], [2.637, 4.088, 20.923], [7.155, 7.047, 16.979], [5.956, 9.149, 9.92], [4.52, 6.248, 17.096], [7.231, 3.942, 21.199], [7.2, 3.1, 14.773], [0.523, -0.239, 14.937], [10.084, 3.153, 17.793], [10.08, 9.802, 12.533], [8.49, 0.447, 14.357], [2.802, 7.337, 15.791], [8.856, 3.302, 14.141], [0.721, 3.094, 13.671], [2.892, 1.338, 16.322], [7.31, 9.952, 12.053], [4.656, 5.379, 19.996], [3.643, 4.193, 19.788], [8.133, 10.246, 9.368], [2.806, 9.352, 14.042], [8.753, 0.275, 12.732], [4.88, 8.82, 16.638], [0.578, 2.039, 18.0], [5.573, 7.713, 19.342], [2.579, -0.11, 16.648], [8.152, 8.522, 17.034], [7.134, 2.126, 16.216], [6.688, 10.405, 9.242], [1.211, 2.113, 19.38], [5.446, 0.495, 19.073]]}, "run_times": ["melt and quench of 2 cells with the learned potential PET-MAD, 64 runs (176 atoms): 3,109 to 8,227 s each on 4 vCPUs (AMD EPYC, Intel Xeon).", "r²SCAN relaxation, 126 runs (176 atoms): 161 to 2,006 s each on 16 vCPUs (AMD EPYC, Intel Xeon).", "HSE06 single point, 3 runs (176 atoms): 823 to 1,023 s each on 16 vCPUs (AMD EPYC)."]}